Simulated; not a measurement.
{"formula": "Cu2HfTe2S", "space_group": "C2/m", "property": "point defect", "of": {"defect": "N on Te's site", "site": ["Te", "4i", 0.0689, 0, 0.7899]}, "method": {"name": "r²SCAN supercell at one k-point, searched from several starting structures in PBEsol, corrected for its size, and set against HSE06's band edges", "program": "VASP 6.6.1, with our DFT code for the band edges and the permittivity, and pydefect 0.10.1 for the correction", "known_error": "Twenty-four acceptors' levels were 0.26 eV from measured ones on average, and mostly too deep; formation energies were 0.5 eV off for Schottky and Frenkel pairs, nearly all in halides, and a like calculation of neutral oxygen vacancies was 0.8 eV off; those tests had no host whose gap r²SCAN closes."}, "notes": ["The remaining notes are on the crystal's structure and ground state.", "r²SCAN puts Cu's and Ag's filled d levels too high, so such a compound's gap is typically 0.6 to 1.1 eV too narrow, and can close."], "caution": "Some of these results are doubtful; see the notes after them.", "structure": {"cell": {"a": 20.422, "b": 3.977, "c": 7.238, "beta": 103.85}, "sites": [["Cu", "4i", 0.0536, 0, 0.1445], ["Cu", "4i", 0.2872, 0, 0.5806], ["Hf", "4i", 0.3565, 0, 0.9692], ["Te", "4i", 0.0689, 0, 0.7899], ["Te", "4i", 0.2511, 0, 0.2164], ["S", "4i", 0.403, 0, 0.6972]], "relaxed_in": "r²SCAN", "starting_structure": "a calculated one from the Open Quantum Materials Database"}, "values": {"host_band_gap_eV": 0.4, "stable_charges": [0, -1], "transition_levels": [{"charges": "0/-1", "above_valence_band_eV": 0.02, "below_conduction_band_eV": 0.38, "kind": "shallow acceptor"}], "formation_energy_with_fermi_level_at_valence_band_top_eV": {"0": 1.84, "-1": 1.85}, "formation_energy_with_fermi_level_in_mid_gap_eV": 1.65, "growth_for_these_energies": {"favours_the_defect": "most", "chemical_potentials_from_elements_at_0_K_eV": {"N": -1.63, "Te": -0.22}, "in_equilibrium_with": ["the phases into which the crystal would decompose, in its place", "elemental Cu", "solid Cu₇Te₄ from OQMD", "solid HfS₂ from the Materials Project", "solid Cu₂HfTe₃ from the Materials Project", "solid Hf₂N₂S (structure by analogy)"]}}, "ground_state": {"method": "r²SCAN", "program": "our DFT code", "energy_above_hull_meV_per_atom": 53, "magnetic_order": "none"}, "notes_on_the_results": {"notes": ["Charges from +1 to −1 were calculated, in a supercell of 48 atoms whose images lie 10.8 Å apart. There, at one mean-value k-point, away from Γ, VASP relaxed nine defect structures with PBEsol, and then, with r²SCAN, the best at each charge that the defect held. A relaxation stops, often at its first step in the second functional, once it is predicted to gain under 4 meV more in the first or 8 meV in the second, and that gain is counted. One that runs out of steps may have up to 50 meV left. The size correction (after Kumagai and Oba) uses a static permittivity of 10 to 26 by axis, from our DFT code's perturbation theory with r²SCAN. That functional gives this crystal a direct gap of only 0.38 eV, so the permittivity is a rough one, from a coarse k-mesh that avoids the points of high symmetry. Of two sites it is on the one that is lowest at a charge of −1, by 1.76 eV in PBEsol. Its other charges were started only there, and on another site its levels may differ.", "Aligned by the mean electrostatic potential, HSE06's valence-band top lies 0.30 eV below r²SCAN's, and its conduction-band bottom 0.04 eV above r²SCAN's, whose gap is 0.06 eV with the supercell's settings. Spin–orbit coupling is left out, and may narrow that gap by up to a few tenths of an eV. Unless it is said below, a deep level stays put while those edges move, so its depth changes by that edge's shift.", "The level (0/−1) is shallow: no deeper state of its hole was found by a search that began in PBEsol, and a hydrogen-like model with a calculated band mass of 0.27 free-electron masses binds it by roughly 0.018 eV.", "At a charge of −1, it has 2 Hf at 1.97 Å and 2 Cu at 2.08 to 2.84 Å, where Te had 2 Cu at 2.66 Å and 2 Hf at 2.84 Å, and lies 1.0 Å off the site.", "These energies put the crystal 53 meV per atom above its competing phases of other formulas, so it is taken as level with them, which narrows the chemical potentials' range or fixes them.", "N₂ is taken as no richer than at 1000 K and 1 bar, and all else is at 0 K. No growth is in equilibrium with so unstable a crystal. Its own atoms' chemical potentials are on average 0.05 eV higher than those that are used, and one element's may be many times that, which would shift the formation energies, but not the levels.", "With so narrow a gap in r²SCAN the bands are far from parabolic, so the band mass is rough, and so is a shallow level's depth. Only the nearest neighbours are listed, so longer bonds may be left out."]}, "run_times": {"this_property": ["Our DFT code, r²SCAN single point, 2 runs (12 atoms): 11 s (36 k-points) and 32 s (150 k-points) on 4 vCPUs (Intel Xeon).", "Our DFT code, r²SCAN single point with band energies, 2 runs (12 atoms, 96 k-points): 9 s (bands at 31 k-points) and 17 s (bands at 138 k-points) on 16 vCPUs (Intel Xeon).", "Our DFT code, r²SCAN single point with band energies, 4 runs (12 atoms): from 24 s (96 k-points, bands at 13 k-points) to 30 s (96 k-points, bands at 26 k-points) on 4 vCPUs (Intel Xeon), summing to 1.8 min.", "Our DFT code, HSE06 single point with band energies, 3 runs (12 atoms, 80 k-points): from 5.5 min (bands at 2 k-points) to 8.9 min (bands at 10 k-points) on 16 vCPUs (Intel Xeon), summing to 21 min.", "Our DFT code, HSE06 single point (12 atoms, 80 k-points): 3.6 min on 16 vCPUs (Intel Xeon).", "Our DFT code, r²SCAN DFPT permittivity and Born charges with their ground state (12 atoms, 36 k-points): 6.4 min on 16 vCPUs (Intel Xeon).", "Our DFT code, r²SCAN DFPT Γ-point phonons with their ground state (12 atoms, 36 k-points): 25 min on 16 vCPUs (Intel Xeon).", "pydefect, finite-size charge corrections, 8 runs: 2 to 3 s each on 4 vCPUs (AMD EPYC), summing to 19 s.", "Its runs, timed or not, include those on the perfect crystal, and any on an element, but not those behind its hull of competing phases."]}}